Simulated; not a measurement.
{"material": "Os on AlGaN₂(000-1)", "family": "contacts to nitride semiconductors", "design": {"semiconductor": "AlGaN2", "face": "(000-1)", "contact": "Os"}, "name": "Os on AlGaN₂(000-1)", "semiconductor": "AlGaN2", "semiconductor_face": "(000-1)", "contact": "Os", "contact_structure": "hcp", "contact_space_group": "P6_3/mmc", "spin": "none, so any magnetic order is left out", "terminating_element": null, "segregated_element": null, "method": "Periodic cells of alternating semiconductor and contact, each with two interfaces and its own orientation of the contact, which takes the strain. The learned potential PET-MAD chose each cell's endings and arrangement. Our DFT code then relaxed all but the semiconductor's middle in r²SCAN (PAW, 480 eV). A barrier joins r²SCAN's Fermi level to the bulk's HSE06 band edges through the electrostatic potential in that middle, with spin–orbit coupling in the valence edge. It is the named face's, and the interface energy is the mean of that face's and the opposite one's. The interface energy is against the bulk semiconductor and the strained contact, whose strain energy is the learned potential's, at the chemical potentials given, which are in the middle of any range that is left free, and against the pure element for any added atoms. That with no reservoir has each cell at the potentials that favour it least, of those that the two crystals allow with the difference between the two mixed elements held as given. A relaxation has settled once its forces are under 0.12 eV/Å and the next step promises under 0.03 eV, or once they are under 0.35 eV/Å and two steps have gained under 0.03 eV.", "check_against_measurements": {"summary": "This method failed its comparison with measurements on such contacts. Against published electron barriers of 13 contacts on GaN and AlN, it was 1.16 eV off (root mean square), though studies of n-type and p-type layers differ by more than that among themselves. Within one study, the difference between two contacts was 1.00 eV off, which is worse than the 0.42 eV of predicting none. AlGaN₂, BN, most compounds and interface energies are unchecked. That comparison came before the search was made to favour stoichiometric faces, and a rerun of most of its cases was still worse than predicting none. The calculated gaps of GaN and AlN are 3.15 and 5.61 eV, against a measured 3.43 (Liu et al., MRS Proceedings) and 6.02 (Physical Review B 82, 075208, 2010). So these values are this method's, and aren't known to be a real contact's.", "properties": {}}, "notes": ["with one cell, the barrier is that of the arrangement found, and another search could give a different one", "across this face the ordered alloy is a stack of pure planes, and each face is tried with only three of its four endings, so which parent compound's layer the contact meets, and a surplus of up to a plane, needn't be a preference", "on this polar face the barrier is rough, as the potential's slope in the semiconductor's middle is followed in a straight line to the face", "every interface is clean and at 0 K; the search lets the outer 3 to 4 Å of each crystal mix, which for a reactive metal can take up most or all of the contact, as that may be only 11 Å thick", "the search is short and can miss the lowest arrangement, and the barriers have no image lowering or band bending", "the k-mesh is shifted to leave out the zone's centre, so states at a band's very edge aren't sampled; a negative barrier means that the Fermi level lies in the band, and its size is rough", "VASP supplied the band edges' small steps from the k-mesh to the true extrema, and the spin–orbit shift", "the two mixed elements' chemical potentials differ as the energies of formation of AlN and GaN do, or as nearly as the contact allows", "in choosing the cells, any more or less N than a stoichiometric face has was priced at whichever end of the semiconductor's range of chemical potentials favours it least", "AlGaN₂ is an ordered crystal, which stands for the alloy with equal parts", "the search could add or remove outer atoms, so the element that meets the contact needn't be the one that usually ends this face"], "electron_barrier_eV": 2.2, "hole_barrier_eV": 1.99, "hse06_band_gap_eV": 4.18, "interface_energy_J_per_m2": 2.87, "interface_energy_with_no_reservoir_J_per_m2": 2.87, "values_are": "means over the cells", "cells_without_a_result": 0, "barrier_standard_error_eV": 0.27, "barrier_standard_error_is": "from the 0.27 eV by which such a contact's cells usually scatter", "chemical_potentials_against_the_elements_eV": {"Al": -2.6, "Ga": -0.65, "N": -0.65, "Os": 0.0}, "cells": [{"contact_face": "(0001)", "contact_strains_percent": [-0.5, -0.5], "area_angstrom2": 25.7, "formula": "Al12Ga12N24Os32", "electron_barrier_eV": 2.2, "hole_barrier_eV": 1.99, "interface_energy_J_per_m2": 2.87, "rough_electron_barrier_at_the_opposite_face_eV": 2.76, "k_mesh": [6, 6, 1], "largest_force_eV_per_angstrom": 0.088, "relaxation_settled": true, "thickest_mixed_layer_angstrom": 0.0, "contact_atoms": 32, "contact_atoms_over_3.6_angstrom_from_the_semiconductors": 24, "structure_from_the_learned_potential": {"lattice_angstrom": [[4.718, 2.724, 0.0], [-4.718, 2.724, 0.0], [0.015, 0.892, 38.173]], "species": ["Os", "Os", "Os", "Os", "Os", "Os", "Os", "Os", "Ga", "Ga", "Ga", "N", "N", "N", "Al", "Al", "Al", "N", "N", "N", "Ga", "Ga", "Ga", "N", "N", "N", "Al", "Al", "Al", "N", "N", "N", "Ga", "Ga", "Ga", "N", "N", "N", "Al", "Al", "Al", "N", "N", "N", "Ga", "Ga", "Ga", "N", "N", "N", "Al", "Al", "Al", "N", "N", "N", "Os", "Os", "Os", "Os", "Os", "Os", "Os", "Os", "Os", "Os", "Os", "Os", "Os", "Os", "Os", "Os", "Os", "Os", "Os", "Os", "Os", "Os", "Os", "Os"], "cartesian_positions_angstrom": [[0.793, 5.008, -12.602], [-1.583, 3.645, -12.602], [0.785, 2.268, -12.602], [3.144, 3.64, -12.595], [-0.001, 3.642, -10.513], [-2.376, 2.292, -10.479], [0.02, 0.925, -10.479], [2.354, 2.258, -10.479], [-1.572, 0.908, -8.007], [1.572, 0.907, -8.002], [-0.001, 3.631, -7.947], [-0.002, 0.016, -7.281], [-1.588, 2.714, -7.281], [1.588, 2.716, -7.282], [-1.578, 2.719, -5.378], [0.0, 0.007, -5.378], [1.58, 2.72, -5.379], [-3.145, 3.631, -4.808], [-1.573, 0.907, -4.807], [-0.0, 3.631, -4.821], [-3.145, 3.632, -2.846], [-1.573, 0.908, -2.846], [0.0, 3.632, -2.846], [-1.573, 2.724, -2.178], [0.0, 0.0, -2.178], [1.573, 2.724, -2.178], [-1.573, 2.724, -0.286], [0.0, 0.0, -0.286], [1.573, 2.724, -0.286], [-3.145, 3.632, 0.286], [-1.573, 0.908, 0.286], [0.0, 3.632, 0.286], [-3.145, 3.632, 2.252], [-1.573, 0.908, 2.252], [0.0, 3.632, 2.252], [-1.573, 2.724, 2.919], [0.0, 0.0, 2.919], [1.573, 2.724, 2.919], [-1.572, 2.725, 4.81], [0.001, 0.0, 4.81], [1.574, 2.724, 4.81], [-3.146, 3.632, 5.39], [-1.572, 0.909, 5.39], [0.001, 3.631, 5.389], [-1.572, 0.913, 7.349], [1.57, 0.908, 7.349], [0.004, 3.63, 7.348], [-1.573, 2.733, 8.018], [4.712, 2.72, 8.018], [1.58, 2.722, 8.02], [-0.007, 5.439, 9.907], [-1.574, 2.738, 9.908], [1.589, 2.72, 9.911], [1.538, 0.893, 10.471], [-1.562, 0.946, 10.47], [0.031, 3.608, 10.475], [-1.555, 1.639, 12.553], [-3.769, 3.259, 12.554], [0.656, 3.255, 12.557], [-1.551, 4.533, 12.669], [0.015, 1.81, 14.659], [-2.318, 3.137, 14.702], [2.333, 3.167, 14.702], [0.034, 4.574, 14.705], [-3.909, 3.182, 16.883], [-1.552, 1.798, 16.883], [-1.557, 4.534, 16.88], [0.79, 3.172, 16.883], [0.015, 4.539, 19.048], [2.369, 3.17, 19.047], [-2.34, 3.17, 19.048], [0.015, 1.81, 19.053], [-3.916, 3.172, 21.22], [-1.559, 1.808, 21.219], [-1.558, 4.534, 21.218], [0.799, 3.173, 21.22], [0.013, 4.535, 23.39], [2.371, 3.174, 23.386], [-2.343, 3.172, 23.386], [0.012, 1.809, 23.386]]}, "structure_relaxed_in_r2scan": {"lattice_angstrom": [[4.718, 2.724, 0.0], [-4.718, 2.724, 0.0], [0.012, 0.895, 38.114]], "species": ["Os", "Os", "Os", "Os", "Os", "Os", "Os", "Os", "Ga", "Ga", "Ga", "N", "N", "N", "Al", "Al", "Al", "N", "N", "N", "Ga", "Ga", "Ga", "N", "N", "N", "Al", "Al", "Al", "N", "N", "N", "Ga", "Ga", "Ga", "N", "N", "N", "Al", "Al", "Al", "N", "N", "N", "Ga", "Ga", "Ga", "N", "N", "N", "Al", "Al", "Al", "N", "N", "N", "Os", "Os", "Os", "Os", "Os", "Os", "Os", "Os", "Os", "Os", "Os", "Os", "Os", "Os", "Os", "Os", "Os", "Os", "Os", "Os", "Os", "Os", "Os", "Os"], "cartesian_positions_angstrom": [[0.789, 4.992, -12.596], [-1.574, 3.646, -12.6], [0.779, 2.272, -12.597], [3.147, 3.636, -12.61], [-0.006, 3.636, -10.509], [-2.37, 2.274, -10.484], [0.005, 0.916, -10.486], [2.354, 2.263, -10.483], [-1.574, 0.91, -8.011], [1.574, 0.911, -8.021], [0.001, 3.634, -7.959], [-0.0, 0.019, -7.278], [-1.586, 2.718, -7.276], [1.586, 2.718, -7.275], [-1.58, 2.721, -5.386], [0.0, 0.01, -5.387], [1.58, 2.721, -5.386], [-3.145, 3.633, -4.799], [-1.572, 0.909, -4.798], [-0.0, 3.633, -4.814], [-3.145, 3.632, -2.846], [-1.573, 0.908, -2.846], [0.0, 3.632, -2.846], [-1.573, 2.724, -2.178], [0.0, 0.0, -2.178], [1.573, 2.724, -2.178], [-1.573, 2.724, -0.286], [0.0, 0.0, -0.286], [1.573, 2.724, -0.286], [-3.145, 3.632, 0.286], [-1.573, 0.908, 0.286], [0.0, 3.632, 0.286], [-3.145, 3.632, 2.252], [-1.573, 0.908, 2.252], [0.0, 3.632, 2.252], [-1.573, 2.724, 2.919], [0.0, 0.0, 2.919], [1.573, 2.724, 2.919], [-1.572, 2.726, 4.814], [0.0, 0.001, 4.814], [1.574, 2.725, 4.814], [-3.146, 3.633, 5.392], [-1.572, 0.911, 5.393], [0.002, 3.633, 5.392], [-1.57, 0.918, 7.357], [1.571, 0.91, 7.356], [0.006, 3.633, 7.356], [-1.572, 2.739, 8.021], [4.713, 2.722, 8.02], [1.583, 2.724, 8.021], [-0.002, 5.449, 9.919], [-1.572, 2.739, 9.922], [1.585, 2.728, 9.92], [1.546, 0.904, 10.474], [-1.562, 0.946, 10.467], [0.027, 3.62, 10.475], [-1.552, 1.636, 12.572], [-3.778, 3.259, 12.58], [0.663, 3.254, 12.579], [-1.554, 4.523, 12.667], [0.014, 1.811, 14.668], [-2.325, 3.136, 14.691], [2.345, 3.164, 14.691], [0.029, 4.558, 14.693], [-3.91, 3.178, 16.849], [-1.547, 1.796, 16.848], [-1.551, 4.532, 16.845], [0.801, 3.165, 16.853], [0.005, 4.53, 19.031], [2.364, 3.169, 19.036], [-2.354, 3.167, 19.034], [0.002, 1.805, 19.036], [-3.905, 3.168, 21.18], [-1.547, 1.808, 21.176], [-1.549, 4.533, 21.176], [0.812, 3.168, 21.179], [0.004, 4.53, 23.364], [2.363, 3.172, 23.365], [-2.348, 3.171, 23.366], [0.007, 1.804, 23.364]]}}], "run_times": ["structure search with the learned potential PET-MAD, 2 runs (80 to 186 atoms): 439 to 864 s each on 16 vCPUs (AMD EPYC).", "r²SCAN relaxation in our DFT code (80 atoms): 168 s on 16 vCPUs (Intel Xeon).", "r²SCAN single point in our DFT code (80 atoms): 474 s on 16 vCPUs (Intel Xeon)."]}